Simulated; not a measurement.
{"series": "Cl crossing amorphous Ta–N", "what_changes": "the share of N", "about": "These values are gathered from the members' own records, and the series may have further members that aren't given here. A pair of members is compared in the methods that have both. The methods disagree on it if two put it in opposite orders, each by more than any stated margin, and it's otherwise too close to tell if one is within that margin. Signs are counted likewise. A percentage is null where the mean size is within the margin. Agreement between methods doesn't show that they're right.", "quantities": [{"quantity": "the solution energy at a cell's lowest site, from the element's gas (or diamond, or α-boron), in eV", "methods_and_checks": ["Plane-wave PAW DFT in VASP 6.6.1, as means over periodic cells of 100 to 120 atoms that learned potentials quenched. The learned potential PET-MAD-S 1.6 mapped the guest's sites and hops. r²SCAN chose among them, and relaxed the lowest site and the highest saddle. PBEsol and RPBE are single points on those structures, scaled to their own volumes of the host, and may themselves prefer others. No value includes vibrations, and the search can miss a lower site or chain. Between the cells of one glass, the activation energy of diffusion has a standard deviation of about 15%. The solution energy's is 0.06 eV for H in alloys and 0.2 eV in nitrides and carbides (of a typical 0.4 eV), 0.2 to 0.3 eV for N, O and F (about 10%), 0.3 to 0.4 eV for B, C and Cl (35 to 50%), and 0.2, 0.45 and 0.7 eV for He, S and Ar (about 20%). Br's is 0.7 eV, as large as its typical value. A smaller difference between two hosts may be chance. This sort of case hasn't been checked against measurements. For H in metallic glasses, the same calculation mostly gave barriers that were too high, by 30 to 80%, and too low a D."], "members": [{"member": "amorphous Ta₄N", "note": "Its record lists doubts.", "r²SCAN": -0.53, "PBEsol": -0.55, "RPBE": 0.1}, {"member": "amorphous Ta₂N", "note": "Its record lists doubts.", "PBEsol": -0.89}, {"member": "amorphous TaN", "note": "The mean activation energies are over only 2 of the 3 cells. Its record lists doubts."}, {"member": "amorphous Ta₄N₅", "note": "The mean activation energies are over only 2 of the 3 cells. Its record lists doubts.", "r²SCAN": -1.15, "PBEsol": -1.3, "RPBE": -0.52}]}, {"quantity": "the activation energy of permeation: the highest saddle on the lowest endless chain, from the element's gas (or diamond, or α-boron), in eV", "methods_and_checks": ["Plane-wave PAW DFT in VASP 6.6.1, as means over periodic cells of 100 to 120 atoms that learned potentials quenched. The learned potential PET-MAD-S 1.6 mapped the guest's sites and hops. r²SCAN chose among them, and relaxed the lowest site and the highest saddle. PBEsol and RPBE are single points on those structures, scaled to their own volumes of the host, and may themselves prefer others. No value includes vibrations, and the search can miss a lower site or chain. Between the cells of one glass, the activation energy of diffusion has a standard deviation of about 15%. The solution energy's is 0.06 eV for H in alloys and 0.2 eV in nitrides and carbides (of a typical 0.4 eV), 0.2 to 0.3 eV for N, O and F (about 10%), 0.3 to 0.4 eV for B, C and Cl (35 to 50%), and 0.2, 0.45 and 0.7 eV for He, S and Ar (about 20%). Br's is 0.7 eV, as large as its typical value. A smaller difference between two hosts may be chance. This sort of case hasn't been checked against measurements. For H in metallic glasses, the same calculation mostly gave barriers that were too high, by 30 to 80%, and too low a D."], "members": [{"member": "amorphous Ta₄N", "note": "Its record lists doubts.", "r²SCAN": 2.47, "PBEsol": 2.15, "RPBE": 2.82}, {"member": "amorphous Ta₂N", "note": "Its record lists doubts.", "r²SCAN": 2.79, "PBEsol": 2.45, "RPBE": 3.09}, {"member": "amorphous TaN", "note": "The mean activation energies are over only 2 of the 3 cells. Its record lists doubts.", "r²SCAN": 3.97, "PBEsol": 3.72, "RPBE": 4.14}, {"member": "amorphous Ta₄N₅", "note": "The mean activation energies are over only 2 of the 3 cells. Its record lists doubts.", "r²SCAN": 2.94, "PBEsol": 2.56, "RPBE": 3.24}], "agreement": {"margin": 0.05, "all methods": {"on_each_member's_sign": {"agree": 4, "disagree": 0}, "on_each_pair's_order": {"agree": 6, "disagree": 0}}, "PBEsol against r²SCAN": {"on_each_member's_sign": {"agree": 4, "disagree": 0}, "on_each_pair's_order": {"agree": 6, "disagree": 0}, "mean_difference": -0.323, "mean_absolute_difference_as_percent_of_the_mean_size": 10.6, "mean_absolute_difference_in_changes_between_members_as_percent_of_their_mean_size": 8.8}, "RPBE against r²SCAN": {"on_each_member's_sign": {"agree": 4, "disagree": 0}, "on_each_pair's_order": {"agree": 6, "disagree": 0}, "mean_difference": 0.28, "mean_absolute_difference_as_percent_of_the_mean_size": 9.2, "mean_absolute_difference_in_changes_between_members_as_percent_of_their_mean_size": 11.6}}}, {"quantity": "the activation energy of diffusion: the highest saddle on the lowest endless chain, over the lowest site, in eV", "methods_and_checks": ["Plane-wave PAW DFT in VASP 6.6.1, as means over periodic cells of 100 to 120 atoms that learned potentials quenched. The learned potential PET-MAD-S 1.6 mapped the guest's sites and hops. r²SCAN chose among them, and relaxed the lowest site and the highest saddle. PBEsol and RPBE are single points on those structures, scaled to their own volumes of the host, and may themselves prefer others. No value includes vibrations, and the search can miss a lower site or chain. Between the cells of one glass, the activation energy of diffusion has a standard deviation of about 15%. The solution energy's is 0.06 eV for H in alloys and 0.2 eV in nitrides and carbides (of a typical 0.4 eV), 0.2 to 0.3 eV for N, O and F (about 10%), 0.3 to 0.4 eV for B, C and Cl (35 to 50%), and 0.2, 0.45 and 0.7 eV for He, S and Ar (about 20%). Br's is 0.7 eV, as large as its typical value. A smaller difference between two hosts may be chance. This sort of case hasn't been checked against measurements. For H in metallic glasses, the same calculation mostly gave barriers that were too high, by 30 to 80%, and too low a D."], "members": [{"member": "amorphous Ta₄N", "note": "Its record lists doubts.", "r²SCAN": 2.99, "PBEsol": 2.7, "RPBE": 2.72}, {"member": "amorphous Ta₂N", "note": "Its record lists doubts.", "r²SCAN": 3.77, "PBEsol": 3.35, "RPBE": 3.48}, {"member": "amorphous TaN", "note": "The mean activation energies are over only 2 of the 3 cells. Its record lists doubts.", "r²SCAN": 4.66, "PBEsol": 4.5, "RPBE": 4.28}, {"member": "amorphous Ta₄N₅", "note": "The mean activation energies are over only 2 of the 3 cells. Its record lists doubts.", "r²SCAN": 4.16, "PBEsol": 3.95, "RPBE": 3.72}], "agreement": {"margin": 0.05, "all methods": {"on_each_member's_sign": {"agree": 4, "disagree": 0}, "on_each_pair's_order": {"agree": 6, "disagree": 0}}, "PBEsol against r²SCAN": {"on_each_member's_sign": {"agree": 4, "disagree": 0}, "on_each_pair's_order": {"agree": 6, "disagree": 0}, "mean_difference": -0.27, "mean_absolute_difference_as_percent_of_the_mean_size": 6.9, "mean_absolute_difference_in_changes_between_members_as_percent_of_their_mean_size": 15.9}, "RPBE against r²SCAN": {"on_each_member's_sign": {"agree": 4, "disagree": 0}, "on_each_pair's_order": {"agree": 6, "disagree": 0}, "mean_difference": -0.345, "mean_absolute_difference_as_percent_of_the_mean_size": 8.9, "mean_absolute_difference_in_changes_between_members_as_percent_of_their_mean_size": 11.1}}}]}